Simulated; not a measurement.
{"formula": "Ba3TiSn2O9", "space_group": "P-3m1", "property": "Seebeck coefficient against doping and temperature", "of": {"carriers": "holes"}, "method": {"name": "Boltzmann equation at a constant relaxation time, on r²SCAN's bands with spin–orbit coupling", "program": "The DFT code and BoltzTraP2 26.3.1", "known_error": "In our only tests with gaps over 1 eV in r²SCAN, on three oxides and TiCoSb, whose gaps reach 2.2 eV, it fell short of all 14 measured coefficients, typically by a third."}, "notes": ["BoltzTraP2 interpolated the bands from 147 k-points that symmetry leaves distinct, and misses further points near the edges by about 2 meV.", "Each mass is that of one parabolic band with as many holes and the same conductivity or Seebeck coefficient.", "The values without an axis are for grains of all orientations side by side.", "While one sign of carrier conducts, the coefficient depends on how the relaxation time changes with energy, and not on its length. The second set of values has scattering in proportion to the density of states, which in doped crystals missed measurements by more, nearly always falling short, and sometimes had the wrong sign.", "Doping only moves the Fermi level in the static crystal's bands, which is crude at 10²¹ per cm³. Phonon drag and polarons are left out, and whether the crystal can be so doped or so heated isn't calculated.", "The remaining notes are on the crystal's structure and ground state.", "In a wide-gap oxide of Ti, V, Nb, Ta, Mo or W, the gap in r²SCAN is typically 0 to 15% below the measured edge of absorption, by our tests."], "caution": "Some of these results are doubtful; see the notes after them.", "values": {"net_doping_per_cm3": [1e+18, 1e+19, 1e+20, 1e+21], "seebeck_coefficient_microvolt_per_K": {"300 K": [736, 538, 341, 154], "600 K": [801, 603, 405, 207], "900 K": [838, 639, 441, 243]}, "seebeck_coefficient_with_scattering_by_density_of_states_microvolt_per_K": {"300 K": [677, 479, 288, 131], "600 K": [770, 572, 375, 183], "900 K": [807, 608, 410, 213]}, "seebeck_coefficient_by_axis_microvolt_per_K": {"a": {"300 K": [736, 538, 341, 154], "600 K": [801, 603, 405, 207], "900 K": [839, 641, 443, 245]}, "c": {"300 K": [736, 538, 341, 155], "600 K": [801, 602, 404, 206], "900 K": [834, 636, 438, 240]}}, "conductivity_over_relaxation_time_1e18_per_ohm_m_s": {"300 K": [0.014, 0.14, 1.4, 14], "600 K": [0.013, 0.13, 1.3, 13], "900 K": [0.011, 0.11, 1.1, 11]}, "conductivity_over_relaxation_time_by_axis_1e18_per_ohm_m_s": {"a": {"300 K": [0.014, 0.14, 1.4, 14], "600 K": [0.013, 0.13, 1.3, 12], "900 K": [0.011, 0.11, 1.1, 11]}, "c": {"300 K": [0.015, 0.14, 1.4, 14], "600 K": [0.013, 0.13, 1.3, 13], "900 K": [0.011, 0.11, 1.1, 11]}}, "fermi_level_below_the_valence_band_top_eV": {"300 K": [-0.15, -0.09, -0.03, 0.05], "600 K": [-0.36, -0.24, -0.12, 0.01], "900 K": [-0.59, -0.41, -0.23, -0.04]}, "conductivity_mass_in_electron_masses": {"300 K": [2.0, 2.0, 2.0, 2.0], "600 K": [2.2, 2.2, 2.2, 2.2], "900 K": [2.5, 2.5, 2.5, 2.6]}, "seebeck_mass_in_electron_masses": {"300 K": [6.6, 6.6, 6.6, 6.4], "600 K": [5.4, 5.4, 5.4, 5.1], "900 K": [4.8, 4.8, 4.8, 4.6]}, "highest_power_factor_over_relaxation_time_1e10_W_per_m_K2_s": {"300 K": 33, "600 K": 54, "900 K": 64}, "doping_at_that_power_factor_per_cm3": {"300 K": 1e+21, "600 K": 1e+21, "900 K": 1e+21}, "seebeck_coefficient_at_that_power_factor_microvolt_per_K": {"300 K": 158, "600 K": 207, "900 K": 243}, "gap_of_these_bands_eV": 3.3}, "structure": {"cell": {"a": 5.777, "c": 7.077}, "sites": [["Ba", "1a", 0, 0, 0], ["Ba", "2d", "1/3", "2/3", 0.3347], ["Ti", "1b", 0, 0, 0.5], ["Sn", "2d", "1/3", "2/3", 0.829], ["O", "3e", 0.5, 0, 0], ["O", "6i", 0.1626, 0.8374, 0.6613]], "relaxed_in": "r²SCAN", "starting_structure": "a calculated one from the Alexandria database"}, "ground_state": {"method": "r²SCAN", "program": "dft", "energy_above_hull_meV_per_atom": 0, "magnetic_order": "none"}, "notes_on_the_results": {"notes": ["The bands have a gap of 3.30 eV, against a gap of 3.30 eV without spin–orbit coupling.", "Within 0.3 eV of their top, the valence bands have maxima at A (one valley, shared by 2 bands), at A (one valley, 0.02 eV lower), at a point near k = (0, 0.18, 0.42) (6 valleys, 0.28 eV lower) and at a point near k = (0, 0, 0.23) (2 valleys, 0.29 eV lower). Here k is in the reciprocal axes of the conventional cell. Valleys with a barrier of under 15 meV between them count as one.", "The highest power factor is sought among the dopings of 10¹⁷ to 10²¹ per cm³ that give the coefficient the carriers' own sign, and leave the Fermi level within 0.5 eV of the gap. At 600 and 900 K it is still rising at one of those limits."]}, "run_times": {"this_property": ["r²SCAN+SOC single point with band energies, 3 runs (15 atoms, 4×4×4 k-mesh): from 12 s (bands at 5 k-points) to 55 s (bands at 151 k-points) on 16 vCPUs (Intel Xeon), summing to 91 s.", "BoltzTraP2, band interpolation and Boltzmann transport (15 atoms, 16 bands, 147 irreducible k-points): 7 s on 4 vCPUs (AMD EPYC).", "BoltzTraP2, band interpolation and search for valleys (15 atoms, 16 bands, 147 irreducible k-points): 3 s on 4 vCPUs (AMD EPYC).", "Together these used 25 vCPU-minutes."]}}